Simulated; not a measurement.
{"formula": "Ca2MgCu3", "space_group": "P6_3/mmc", "property": "orbital make-up of the electronic states", "method": {"name": "r²SCAN, with Löwdin's projections of the states", "program": "our DFT code", "known_error": "In our tests on 61 crystals, our DFT code and VASP agreed within 0.05 eV on a centre and 1 point on a share nine times in ten, but another choice of orbitals often changes a share by 10 to 60% of itself, and typically moves a centre by 0.1 eV, or by 0.3 for an early metal's d and 0.7 for a metal's p."}, "notes": ["Our DFT code projects the states on free atoms' orbitals, made orthogonal by Löwdin's method, and our own script averages over energy, so counts and shares are approximate.", "A shell's centre is the mean energy of the middle 80% of its filled states, over all its element's atoms, and its marks are the means around their 10% and 90% points. Its count includes its share of the bonds, so a formally empty shell has one too.", "Energies are from the Fermi level, and states are counted down to −12 eV. A shell may have gaps between its marks, so its centre is a mean and needn't be a level. Weight in a distant band can pull a mark far out, and the centre too.", "Densities of states are of both spins, and are converged to about 5%, except beside narrow peaks and in dips. Those at the Fermi level are averaged over about 0.1 eV, so beside a steep edge they take in its tail.", "The empty d shell of Ca is projected on for the shares, and not for the counts.", "The d shell of Ca is wide enough to take in part of the neighbours' states, so its weight at the Fermi level can be too high."], "caution": "Some of these results are doubtful; see the notes after them.", "values": {"filled_shells": {"Cu 3d": {"electrons_per_atom": 9.8, "centre_eV": -2.92, "lower_mark_eV": -3.5, "upper_mark_eV": -2.3}}, "states_at_the_fermi_level_per_eV_per_atom": 0.61, "mean_states_per_eV_per_atom_in_ranges_from_the_fermi_level": {"−1.5 to 0 eV": 0.42, "−0.3 to 0 eV": 0.5, "0 to 0.3 eV": 0.57, "0 to 1.5 eV": 0.56}, "shares_at_the_fermi_level_percent": {"Ca 3d": 39, "Cu 3d": 7, "the rest": 55}, "states_at_the_fermi_level_per_eV_per_atom_of_its_element": {"Ca 3d": 0.71, "Cu 3d": 0.085}}, "structure": {"cell": {"a": 5.579, "c": 8.634}, "sites": [["Ca", "4f", "1/3", "2/3", 0.0635], ["Mg", "2a", 0, 0, 0], ["Cu", "6h", 0.8229, 0.6458, 0.25]], "relaxed_in": "r²SCAN", "starting_structure": "a calculated one from the Alexandria database"}, "ground_state": {"method": "r²SCAN", "program": "our DFT code", "energy_above_hull_meV_per_atom": 89, "magnetic_order": "none"}, "notes_on_the_results": {"notes": ["Within 1.5 eV of the Fermi level the density of states, per eV and atom and averaged over about 0.1 eV, is highest (0.62) at the upper end of that range. Within 1.5 eV of the Fermi level it is lowest (0.33) at −1.10 eV.", "The rest of the states lies in shells that aren't named, such as most elements' outer s, or in no orbital, as between the atoms. At the Fermi level it is so large that the named shells are a poor description. Most metals' empty p shells aren't projected on, so their neighbours' counts and shares take in part of that weight."]}, "run_times": {"this_property": ["Our DFT code, r²SCAN single point with density of states, 2 runs (12 atoms, 256 k-points, 1,568-point k-mesh for the density of states): 15 to 21 s each on 16 vCPUs.", "Of these, the runs added for the analysis of the shells (methods run: r²SCAN) used 5.6 vCPU-minutes.", "Of these, the runs added for the analysis of the Fermi level (methods run: r²SCAN) used 4.0 vCPU-minutes.", "A calculation may also rest on runs that weren't added for it."]}}